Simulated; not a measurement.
{"formula": "FeNpO4", "space_group": "P2_1/c", "property": "relaxed structure and formation energy", "method": {"name": "r²SCAN+U (U = 2.5 eV on Fe and 1 eV on Np)", "program": "dft", "known_error": "On 18 oxides and halides of Np and Pu in our tests, each left out of the fit of its elements' energies, it missed measured formation enthalpies by 0.04 eV per atom on average, but, partly against estimated enthalpies, it put some halides 0.05 to 0.27 too low."}, "notes": ["A learned potential took the relaxation's first steps, and DFT finished it. No distortion of lower symmetry was looked for, except any that an order of spins or orbitals brings, so the crystal may be unstable against one.", "The values with spin–orbit coupling rest on a further run, with no atom moved and the spins started along c. All the others leave it out.", "The hull is built from a list of measured and predicted phases of these elements, in the same method. Most of those were relaxed by a learned potential and then loosely by DFT, which in a few left the potential's cell as it was.", "The energies of the metals with a U, and of O₂, F₂ and Cl₂, each have a shift that is fitted to measured formation enthalpies.", "A label such as O1 counts that element's sites, in the structure's order.", "The formation energy is relative to Fe's fitted energy, Np's fitted energy and O₂'s fitted energy.", "Our list of phases has no other structure of this formula, so none was compared.", "The moments on neptunium are the spins alone, without the orbital moment, which opposes the spin and is usually as large or larger. The real moments on neptunium, and their order, may be quite different, or they may vanish.", "Neptunium has no stable isotope, so this crystal is radioactive.", "The formation energy isn't corrected for spin–orbit coupling.", "In our tests on oxides, the gap in r²SCAN with a U missed measured ones by 0.5 eV on average, and was about as often too wide as too narrow.", "With spin–orbit coupling a gap in r²SCAN+U is usually too narrow, so it needn't be nearer the real one than the gap without.", "r²SCAN+U can choose the wrong magnetic order, or give one to a crystal that really has none."], "caution": "Some of these results are doubtful; see the notes after them.", "values": {"formation_energy_eV_per_atom": -2.454, "energy_above_hull_meV_per_atom": 140, "band_gap_eV": 0.76, "gap_is_direct": false, "least_direct_gap_eV": 0.78, "density_g_per_cm3": 7.63, "volume_Å3_per_atom": 12.95, "magnetic_order": "antiferromagnetic", "kind_of_order_is_decided_in_this_method": true, "net_moment_μB_per_formula_unit": 0.0, "band_gap_with_spin_orbit_eV": 0.55, "dimensions_of_bonding": 3, "is_polar": false, "nearest_neighbours_Å": {"Np–O": 1.95, "Fe–O": 2.04}, "neighbours": {"Fe": "6 O (2 at 2.04, 2 at 2.12 and 2 at 2.26 Å) [FeO₆ octahedron, uneven bonds, angles 79 to 101°]", "Np": "6 O (2 at 1.95, 2 at 2.14 and 2 at 2.15 Å) [NpO₆ octahedron, uneven bonds, angles 84 to 96°]", "O1": "1 Np at 1.95 Å and 2 Fe at 2.12 and 2.26 Å", "O2": "1 Fe at 2.04 Å and 2 Np at 2.14 and 2.15 Å"}, "shortest_distances_of_other_pairs_Å": {"Fe–Np": 3.17, "Fe–Fe": 3.92, "Np–Np": 3.92}, "lowest_mixture_of_other_formulas": [{"formula": "Np2O5", "space_group": "C2/c", "share_of_atoms": 0.583, "formation_energy_eV_per_atom": -3.232, "structure_is_from": "the Materials Project"}, {"formula": "Fe2O3", "space_group": "R-3c", "share_of_atoms": 0.417, "formation_energy_eV_per_atom": -1.703, "structure_is_from": "the Materials Project"}], "energy_above_that_mixture_meV_per_atom": 140}, "structure": {"cell": {"a": 5.692, "b": 4.952, "c": 6.073, "beta": 114.78}, "sites": [["Fe", "2a", 0, 0, 0], ["Np", "2d", 0.5, 0, 0.5], ["O", "4e", 0.173, 0.1954, 0.3709], ["O", "4e", 0.3424, 0.703, 0.6582]], "relaxed_in": "r²SCAN+U (U = 2.5 eV on Fe and 1 eV on Np)", "before_relaxation": {"source": "a calculated one from the Alexandria database", "space_group": "P2_1/c", "cell": {"a": 5.768, "b": 5.022, "c": 6.093, "beta": 114.69}, "sites": [["Fe", "2a", 0, 0, 0], ["Np", "2d", 0.5, 0, 0.5], ["O", "4e", 0.1744, 0.191, 0.3727], ["O", "4e", 0.3464, 0.7038, 0.662]]}}, "notes_on_the_results": {"notes": ["Through its 6 O, Fe shares edges with 2 Np, and corners with 4 Fe (Fe–O–Fe 127°) and 4 Np. Through its 6 O, Np shares edges with 2 Fe, and corners with 4 Fe and 4 Np (Np–O–Np 132°).", "Occupations of the d and f shells' natural orbitals, out of 1 for each spin, with U = 2.5 eV on Fe and 1 eV on Np: Fe, majority 1.00 × 2, 0.99 × 2, 0.97 and minority 0.91, 0.13, 0.09, 0.04, 0.03; Np, majority 1.00, 0.52, 0.35, 0.30, 0.16, 0.14, 0.09 and minority 0.36, 0.22, 0.20, 0.14, 0.12, 0.09, 0.00. These 5f orbitals are found without spin–orbit coupling, which would mix them, so the real states are combinations of them.", "The electrons with a U may settle in several states, and this is the lowest that a search found in this cell.", "The band gap is indirect, from the zone-boundary point k = (0.5, 0.5, −0.5) to Γ. The least direct gap lies at Γ. Here k is in the reciprocal axes of the conventional cell.", "Spin–orbit coupling changes the gap by at most a third, and on average narrows the direct gaps by under a third of the least one, so the bands are taken not to be inverted by it."]}, "run_times": {"relaxation_and_ground_state": ["The learned potential PET-OMat, first guess at the structure, which DFT may not use (12 atoms): 10 s on 4 vCPUs (AMD EPYC).", "r²SCAN+U single point, 13 runs (12 atoms): from 18 s (36 k-points, spin-polarised, light settings) to 5.6 min (64 k-points, spin-polarised) on 4 vCPUs (Intel Xeon), summing to 21 min.", "r²SCAN+U single point, 19 runs (spin-polarised): from 10 s (12 atoms, 120 k-points, light settings) to 1.9 min (12 atoms, 64 k-points) on 16 vCPUs, summing to 20 min.", "r²SCAN+U search for the lowest filling of the orbitals, 3 runs (12 atoms, spin-polarised, light settings): from 32 s (20 k-points) to 3.1 min (3×3×3 k-mesh) on 4 vCPUs (Intel Xeon), summing to 6.5 min.", "r²SCAN+U relaxation, 3 runs (12 atoms, 120 k-points, spin-polarised): from 86 s (10 steps) to 6.0 min (13 steps) on 16 vCPUs, summing to 11 min.", "r²SCAN+U single point with band energies, 3 runs (12 atoms, spin-polarised): from 14 s (72 k-points, bands at 12 k-points) to 94 s (240 k-points, bands at 427 k-points) on 16 vCPUs (Intel Xeon), summing to 2.9 min.", "r²SCAN+U+SOC single point with band energies, 2 runs (12 atoms, 72 k-points): 3.1 min (bands at 12 k-points) and 3.5 min (with a search for the band edges over many further k-points) on 16 vCPUs.", "Together these used 13 vCPU-hours."]}}